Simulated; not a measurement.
{"title": "Selective deposition: binding and first reactions of Hf(NO₃)₄ [tetrakis(nitrato)hafnium] on AlN(0001), with NH₂ on three in four of the top Al atoms and NH₃ on the rest", "notation": "A star marks what is bound to the surface. NO₃ is nitrato.", "series": [{"series": "Selective deposition: Hf(NO₃)₄ [tetrakis(nitrato)hafnium] on each surface", "what_changes": "the surface"}, {"series": "Selective deposition: each precursor on AlN(0001), with NH₂ on three in four of the top Al atoms and NH₃ on the rest", "what_changes": "the precursor"}], "method": {"slab": "The slab was cut from the bulk crystal, with 4 bilayers, and H on three in four of the back's N atoms, which fills its bands. The lowest 2 bilayers and those H are held. The best arrangements from annealing with the learned potential PET-MAD-S were at most 0.01 eV lower in DFT. For this record DFT relaxed all but the 57 held atoms of the slab's 144 (Al₄₈N₆₀H₃₆), in a periodic cell of 10.75 by 10.75 Å at 120° (1.00 nm²) that is 32.5 Å high.", "dft": "Plane-wave PAW DFT, with a cutoff of 540 eV (around which the plane waves fade out), the Γ point alone, Gaussian smearing of 0.01 eV and a dipole correction. Each gas is one molecule in a box, at the same cutoff. Structures were converged on r²SCAN+rVV10's own forces, to 0.03 eV/Å unless a doubt says otherwise, by our optimiser, in which a learned potential only chooses the next point. Each energy is then a single point with a search for lower electronic states, magnetic ones included. The values in HSE06-D3(BJ), optB88-vdW, rev-vdW-DF2 and ωB97M-V are such single points on r²SCAN+rVV10's structures, and not those methods' own minima or saddles.", "search_for_poses": "Poses of the whole molecule were proposed by the learned potential PET-MAD-S 1.6.0 and another learned potential, from 240 starts and by brief heating. DFT relaxed 7 of the lowest. The bound state is the lowest that stayed whole, of those and of the reactions' own starts, and a lower one may exist.", "search_for_reactions": "The sorts of reaction were chosen by rule, from the molecule's groups and the face's sites. Each was searched with the potential PET-MAD (PET-MAD-S 1.6, learned from r²SCAN without spin), with D3(BJ) added, from many docked starts at a few sites of each kind and from the lowest poses, by climbing from half-made bonds and by driving them. A second search with a learned potential proposed further paths. DFT followed the likeliest paths of the likeliest sorts, going by their tops and by how firmly their products are held. A product is its own path's, where one was joined, and a lower one may lie at another site. A saddle has a negative curvature in DFT, and was followed down on both sides. No barrier was searched for between the gas, the bound state and a path's own start. A lower path, or another reaction altogether, may exist.", "warnings": "The optimiser's points go through the program's interface for dynamics, which can warn of a trajectory's energy whenever the search jumps to an unrelated structure. A real change of electronic state at a given structure shows against its single point, and is then listed as a doubt.", "states": "All of these are r²SCAN+rVV10's, unless a key names another method. An atom's number is its place in the cell, and a bonded neighbour is any atom within about 1.3 times the sum of the covalent radii, which at a saddle can be a mere contact. Energies count from the surface before the step, with any arriving gas far away. An imaginary wavenumber is from DFT's curvature along a direction that the optimiser's model gave, so its size is a lower limit. A slab's gap and edges are those of the whole thin slab at its k-points, surface states and underside included, so they aren't the material's own. Where a molecule has no bound empty level, its LUMO is a state of its box. The dipole is the whole cell's, and is positive where its positive end is on top. Positions are those of the molecule and the atoms that hold it, with the vacuum along +z."}, "known_errors": ["This method's transition states missed our check against measurements: r²SCAN+rVV10 put 18 of 19, mostly of small molecules on silicon and metals, lower against the gas than experiments do, and was off by 0.38 eV on average (76% of their mean size, or 3.7 decades in a rate at 250 °C), and rev-vdW-DF2 by 0.30 eV (59%). A second check judged r²SCAN+rVV10's mean errors by pass marks that we fixed beforehand. Its measurements are mostly of small molecules, and its desorptions mostly of weakly bound ones, near 200 K. The 55 free-energy barriers to desorption from metals were 22% off, mostly too high, which passes, but is no better than guessing one value for all (rev-vdW-DF2 was 30% off, mostly too low, and misses). Without Au and Ag r²SCAN+rVV10's error is 32%, which would miss. The 31 on bare oxides and graphite were 18% off, which passes (rev-vdW-DF2 was 29% off, and misses). The 20 prefactors of desorption were 1.5 decades off, mostly too high, which only just passes, but is no better than guessing one value for all. The 16 free-energy barriers to a first reaction on metals were 26% off, mostly too low, which misses (rev-vdW-DF2 was 26% off, mostly too low, and misses). The 14 free-energy barriers to a layer's decomposition on metals were 51% off, mostly too high, which misses, and is no better than guessing one value for all (rev-vdW-DF2 was 50% off, and misses). The worst was four times too high, in a perfect layer that left its fragments no free site, and 3 more layers gave no value. The 10 chances that a precursor reacts at a collision were 4.2 decades off, too high in 8, which misses, and is no better than guessing one value for all (rev-vdW-DF2 was 4.0 decades off, too high in 8, and misses). About half of those references are our estimates from the dose that saturates a face, whereas the calculation is for its best site. The 12 chances that H₂ or CH₄ reacts at a collision with a metal were 1.6 decades off, too high in 12, which passes (rev-vdW-DF2 was 1.0 decades off, too high in 10, and passes). The 43 full layers' densities were 27% off, which misses. On metals the outcome was right for 42 of 43 molecules that react on heating, and 18 of 27 that leave whole, which misses. Another 5 of its slowest cases hadn't ended. No rate was checked for a precursor of Mo, Ru or Hf, on a native oxide, or for any precursor on a layer.", "In r²SCAN+rVV10, 39 bound states moved by 0.02 eV on average (1% of the binding), and by 0.2 eV at most. The tops of 34 fastest reactions moved by 0.11 eV (11% of the barrier): four were lower by 0.1 to 0.5 eV, and three were higher, the worst by 0.8 and 1.2 eV. Once a slower reaction's top fell by 0.5 eV, which made it the fastest. Both searches share their potentials and their rules for sites, so they can miss the same path.", "Outside the rates, energies are electronic ones, extrapolated to no smearing, with no zero-point, thermal or entropy terms and no spin–orbit coupling. They hold for this slab and coverage, and the slab's size wasn't varied for this case.", "The face is one ideal slab, without steps, defects or impurities other than any that its description names, and it carries one such molecule in each cell.", "These are calculated steps on ideal slabs, and no forecast of whether or where a film grows, even where the methods agree. A rule that we built on such steps called 22 of 50 published cases of selective deposition rightly (44%), where always saying “no selectivity” gets 25."], "doubts": ["Some of these results are doubtful; see the notes after them."], "binding": {"value": {"quantity": "adsorption energy, which is negative where it binds. With its sign turned it's the barrier to desorption, if none lies in the way of adsorption", "eV": {"r²SCAN+rVV10": -0.92, "HSE06-D3(BJ)": -0.87, "optB88-vdW": -0.92, "rev-vdW-DF2": -0.56, "ωB97M-V": -1.03}, "agreement": "The slab's 5 methods with dispersion agree on the sign, and span 0.47 eV, or 51% of r²SCAN+rVV10's value."}, "relaxed_poses_above_the_lowest_in_r²SCAN+rVV10_eV": "0.00, 0.17, 0.25, 0.26, 0.27, 0.27, 0.28. These are the relaxations' own energies, before any search for a lower magnetic state.", "held_by": "3 bonds between its Hf and the face's N and 7 hydrogen bonds between its O and the face's H", "shortest_distances_Å": {"its Hf to the face's N": 2.34, "its O to the face's H": 1.73}, "its_most_stretched_bond": "Hf–O, by 96%", "states": {"the surface alone": {"bonded_neighbours_Å": {"N116": "H118 1.01, H117 1.01, Al88 1.85", "N142": "H144 1.01, H143 1.01, Al96 1.85"}, "bader_charges_e": {"N116": -1.51, "N142": -1.52}, "gap_eV": {"r²SCAN+rVV10": 2.89, "HSE06-D3(BJ)": 3.47}, "band_edges_from_the_vacuum_eV": {"r²SCAN+rVV10": {"highest_filled": -5.23, "lowest_empty": -2.34}, "HSE06-D3(BJ)": {"highest_filled": -5.87, "lowest_empty": -2.4}}, "dipole_e_Å": -0.85}, "the free molecule": {"bonded_neighbours_Å": {"Hf145": "8 O at 2.18 to 2.18, N151 2.62, N159 2.62, N147 2.62, N155 2.62"}, "bader_charges_e": {"Hf145": 2.7}, "homo_lumo_gap_eV": {"r²SCAN+rVV10": 4.41, "HSE06-D3(BJ)": 5.88}}, "the bound molecule": {"bonded_neighbours_Å": {"N116": "H117 1.01, H118 1.02, Al88 1.88, Hf145 2.38", "N142": "H144 1.02, H143 1.02, Al96 1.91, Hf145 2.34", "Hf145": "O154 2.14, O149 2.18, O161 2.21, O153 2.26, O158 2.28, O150 2.39, N142 2.34, N116 2.38, N113 2.41, N159 2.69, N151 2.78"}, "bader_charges_e": {"N116": -1.51, "N142": -1.48, "Hf145": 2.68, "sum over the atoms from the gas": -0.34}, "gap_eV": {"r²SCAN+rVV10": 2.6, "HSE06-D3(BJ)": 3.2}, "dipole_e_Å": -2.62}}, "vibrations": {"method": "r²SCAN+rVV10, harmonic, with imaginary wavenumbers written as negative", "moving_atoms": "H9HfN7O12", "zero_point_energy_less_the_reactants_eV": 0.12, "wavenumbers_per_cm": [3562, 3514, 3511, 3452, 3419, 3389, 3358, 3349, 3068, 1677, 1642, 1622, 1618, 1608, 1601, 1575, 1303, 1298, 1281, 1269, 1233, 1190, 1181, 1127, 1039, 1032, 983, 976, 966, 944, 934, 923, 902, 894, 864, 839, 808, 804, 795, 792, 783, 770, 757, 749, 710, 704, 687, 680, 593, 562, 546, 540, 529, 468, 406, 372, 364, 335, 322, 311, 304, 294, 273, 272, 261, 255, 245, 227, 211, 204, 193, 189, 174, 161, 128, 111, 108, 106, 98, 94, 84, 77, 71, 53, 45, 41, 27]}, "positions_Å": "Al88 1.78 3.08 15.01; Al96 -0.87 1.55 15.05; N116 1.80 2.96 16.88; H117 2.78 2.85 17.12; H118 1.60 3.89 17.26; N142 -0.76 1.60 16.96; H143 -1.45 0.93 17.31; H144 -1.18 2.48 17.23; Hf145 0.89 1.62 18.62; O146 0.14 4.27 21.02; N147 0.21 4.65 19.88; O148 0.02 5.78 19.47; O149 0.53 3.76 18.91; O150 1.95 -0.30 19.57; N151 0.90 -1.00 19.56; O152 0.81 -2.13 19.93; O153 -0.12 -0.35 19.07; O154 2.90 2.00 19.24; N155 3.68 3.05 19.51; O156 3.17 4.16 19.60; O157 4.87 2.82 19.62; O158 -1.17 1.91 19.55; N159 -0.74 1.74 20.76; O160 -1.45 1.75 21.71; O161 0.53 1.56 20.80"}, "reactions": [{"sort": "exchange of its NO₃ with the face's N–H", "equation": "N–H* + Hf(NO₃)₄ → N–Hf(NO₃)₃* + HNO₃", "reacting_bonds": {"where_the_path's_search_began": "at an NH₂ bonded to one Al, with that group's own hydrogen", "bonds_to_form": ["H141–O154", "Hf145–N139"], "bonds_to_break": ["N139–H141"], "bonds_free_to_break_or_stay": ["Hf145–O154", "Hf145–O157"]}, "outcome": "One saddle was found on the path. Another proposed path has a saddle 0.57 eV lower in r²SCAN+rVV10, but was passed over, as its product was poorer or its other stages higher or not found.", "doubts": ["Some of these results are doubtful; see the notes after them."], "values": [{"quantity": "barrier, from the bound molecule to the highest saddle", "eV": {"r²SCAN+rVV10": 0.9, "HSE06-D3(BJ)": 0.83, "optB88-vdW": 0.91, "rev-vdW-DF2": 0.87, "ωB97M-V": 0.9}, "agreement": "The slab's 5 methods with dispersion span 0.08 eV, or 9% of r²SCAN+rVV10's value."}, {"quantity": "energy of the highest saddle, from the reactants apart", "eV": {"r²SCAN+rVV10": -0.03, "HSE06-D3(BJ)": -0.04, "optB88-vdW": -0.01, "rev-vdW-DF2": 0.32, "ωB97M-V": -0.13}, "agreement": "The slab's 5 methods with dispersion disagree on the sign, and span 0.45 eV."}, {"quantity": "reaction energy with all the products on the surface, from the reactants apart", "eV": {"r²SCAN+rVV10": -0.59, "HSE06-D3(BJ)": -0.62, "optB88-vdW": -0.65, "rev-vdW-DF2": -0.29, "ωB97M-V": -0.7}, "agreement": "The slab's 5 methods with dispersion agree on the sign, and span 0.41 eV, or 69% of r²SCAN+rVV10's value."}, {"quantity": "reaction energy with the by-product in the gas, from the reactants apart", "eV": {"r²SCAN+rVV10": -0.35, "HSE06-D3(BJ)": -0.52, "optB88-vdW": -0.39, "rev-vdW-DF2": -0.17, "ωB97M-V": -0.45}, "agreement": "The slab's 5 methods with dispersion agree on the sign, and span 0.35 eV, or 100% of r²SCAN+rVV10's value."}, {"quantity": "desorption energy of the by-product, which includes the surface's relaxation afterwards, with no barrier searched for", "eV": {"r²SCAN+rVV10": 0.24, "HSE06-D3(BJ)": 0.1, "optB88-vdW": 0.26, "rev-vdW-DF2": 0.12, "ωB97M-V": 0.24}, "agreement": "The slab's 5 methods with dispersion agree on the sign, and span 0.16 eV, or 67% of r²SCAN+rVV10's value."}], "states": [{"state": "the path's start", "is": "a minimum", "energy_eV": -0.91, "lengths_Å": {"H141–O154": 2.1, "Hf145–N139": 2.3, "N139–H141": 1.02, "Hf145–O154": 3.45, "Hf145–O157": 2.14}, "bonded_neighbours_Å": {"N139": "H140 1.02, H141 1.02, Al95 1.91, Hf145 2.30", "H141": "N139 1.02", "Hf145": "O149 2.13, O157 2.14, O153 2.16, O158 2.17, O161 2.32, N139 2.30, N136 2.34, N126 2.36, N159 2.70", "O154": "N155 1.25", "O157": "N155 1.32, Hf145 2.14"}, "bader_charges_e": {"N139": -1.52, "H141": 0.4, "Hf145": 2.7, "O154": -0.59, "O157": -0.7, "sum over the atoms from the gas": -0.35}, "gap_eV": {"r²SCAN+rVV10": 2.45, "HSE06-D3(BJ)": 3.13}, "dipole_e_Å": -2.62, "other_bonds_since_the_reactants": "N126–Hf145 and N136–Hf145 formed, and Hf145–O146, Hf145–N147, Hf145–O150 and Hf145–N151 parted"}, {"state": "the saddle", "is": "a saddle", "energy_eV": -0.03, "lengths_Å": {"H141–O154": 1.03, "Hf145–N139": 2.14, "N139–H141": 1.79, "Hf145–O154": 3.46, "Hf145–O157": 2.38}, "angles_deg": {"N139–H141–O154": 172, "Hf145–O154–H141": 37, "H141–N139–Hf145": 87, "O154–Hf145–N139": 54, "O157–Hf145–N139": 83}, "imaginary_wavenumber_per_cm": 43, "bonded_neighbours_Å": {"N139": "H140 1.02, Al95 1.91, Hf145 2.14", "H141": "O154 1.03", "Hf145": "N139 2.14, N136 2.28, N126 2.34, N159 2.72, O149 2.15, O153 2.17, O158 2.20, O161 2.33, O157 2.38", "O154": "H141 1.03, N155 1.36", "O157": "N155 1.24, Hf145 2.38"}, "bader_charges_e": {"N139": -1.72, "H141": 0.59, "Hf145": 2.67, "O154": -0.67, "O157": -0.55}, "gap_eV": {"r²SCAN+rVV10": 2.69, "HSE06-D3(BJ)": 3.25}, "dipole_e_Å": -2.3, "other_bonds_since_the_reactants": "N126–Hf145 and N136–Hf145 formed, and Hf145–O146, Hf145–N147, Hf145–O150, Hf145–N151 and Hf145–N155 parted"}, {"state": "the path's end", "is": "a minimum", "energy_eV": -0.59, "lengths_Å": {"H141–O154": 1.02, "Hf145–N139": 2.06, "N139–H141": 3.5, "Hf145–O154": 3.82, "Hf145–O157": 2.46}, "bonded_neighbours_Å": {"N139": "H140 1.02, Al95 1.85, Hf145 2.06", "H141": "O154 1.02", "Hf145": "N139 2.06, N136 2.29, N126 2.31, N159 2.73, O153 2.15, O158 2.23, O149 2.23, O161 2.33, O157 2.46", "O154": "H141 1.02, N155 1.35", "O157": "N155 1.24, Hf145 2.46"}, "bader_charges_e": {"N139": -1.71, "H141": 0.66, "Hf145": 2.65, "O154": -0.65, "O157": -0.56}, "gap_eV": {"r²SCAN+rVV10": 2.68, "HSE06-D3(BJ)": 3.25}, "dipole_e_Å": -2.15, "other_bonds_since_the_reactants": "N126–Hf145 and N136–Hf145 formed, and Hf145–O146, Hf145–N147, Hf145–O150, Hf145–N151 and Hf145–N155 parted"}, {"state": "the surface after the step", "is": "a minimum", "lengths_Å": {"Hf145–N139": 2.07}, "bonded_neighbours_Å": {"N139": "H140 1.02, Al95 1.85, Hf145 2.07", "Hf145": "N139 2.07, N136 2.29, N126 2.32, N147 2.71, N159 2.74, O153 2.16, O146 2.24, O158 2.24, O149 2.29, O161 2.34"}, "bader_charges_e": {"N139": -1.7, "Hf145": 2.64}, "gap_eV": {"r²SCAN+rVV10": 2.7, "HSE06-D3(BJ)": 3.24}, "band_edges_from_the_vacuum_eV": {"r²SCAN+rVV10": {"highest_filled": -7.43, "lowest_empty": -4.74}, "HSE06-D3(BJ)": {"highest_filled": -8.08, "lowest_empty": -4.84}}, "dipole_e_Å": -2.18, "other_bonds_since_the_reactants": "N126–Hf145 and N136–Hf145 formed, and Hf145–O150 parted"}, {"state": "the leaving gas", "is": "a molecule of NHO₃", "lengths_Å": {"H141–O154": 0.97}, "bonded_neighbours_Å": {"H141": "O154 0.97", "O154": "H141 0.97, N155 1.42", "O157": "N155 1.19"}, "bader_charges_e": {"H141": 0.6, "O154": -0.68, "O157": -0.4}, "homo_lumo_gap_eV": {"r²SCAN+rVV10": 5.13, "HSE06-D3(BJ)": 6.71}}], "positions_Å": {"the saddle": "Al95 7.15 6.20 15.18; N139 7.14 6.11 17.08; H140 8.11 6.27 17.34; H141 6.90 7.30 18.39; Hf145 6.40 4.64 18.45; O146 3.06 4.89 19.47; N147 3.65 5.97 19.54; O148 3.13 7.04 19.79; O149 4.95 5.98 19.28; O150 9.95 2.67 19.77; N151 8.78 2.78 19.47; O152 7.95 1.87 19.47; O153 8.37 3.98 19.08; O154 6.91 7.98 19.16; N155 7.20 7.25 20.26; O156 7.24 7.81 21.30; O157 7.44 6.05 20.06; O158 5.16 2.90 18.98; N159 5.34 2.93 20.29; O160 4.83 2.14 21.01; O161 6.10 3.87 20.63", "the surface after the step": "Al95 7.16 6.19 15.10; N139 7.07 6.04 16.94; H140 7.80 6.58 17.41; Hf145 6.38 4.72 18.37; O146 4.82 6.09 19.21; N147 5.65 6.89 19.80; O148 5.28 7.88 20.37; O149 6.86 6.53 19.68; O150 9.99 3.01 19.73; N151 8.80 3.11 19.48; O152 7.99 2.18 19.51; O153 8.36 4.30 19.12; O158 5.00 3.09 19.06; N159 5.29 3.16 20.34; O160 4.81 2.41 21.13; O161 6.10 4.08 20.61"}, "notes_on_the_results": {"doubts": ["Its top has no imaginary vibration among the atoms that were moved, so it's very flat, or needs more of the face to move."]}}], "other_sorts_that_were_searched": [{"sort": "exchange of its NO₃ with the face's N–H, by another path", "equation": "N–H* + Hf(NO₃)₄ → N–Hf(NO₃)₃* + HNO₃", "outcome": "DFT followed it, but its top, its product or its rate was unsound, so its values are left out. As calculated it wasn't clearly faster than those that are given, though it might be."}], "rates": {"about": "Rates are by transition-state theory, from each named method's energies on r²SCAN+rVV10's structures, with a value for each temperature. The spread is the range of the methods' logarithms. rev-vdW-DF2 and optB88-vdW are close kin, so their agreement shows little. Gases are ideal, with their translation, rigid rotation, symmetry number and spin. Calculated vibrations are r²SCAN+rVV10's harmonic ones, of the whole molecule and of the surface's light atoms that it engages. A small imaginary one counts as real, and any under 50 cm⁻¹ is raised to that. Estimated vibrations come from a rule of ours, which turns a gas's rigid motions into soft vibrations and is fitted to calculated ones, so their prefactors are only typical ones. On 919 calculated states, most of them outside that fit, it misses the free energy's thermal part by 12% on average (about 13-fold in a rate at 280 °C), and by far more with bulky ligands, so it's shifted to match a like calculated state where there is one. Every site is taken to cover 0.2 nm², to match the calculated one, to ignore its neighbours and to trap each molecule that strikes it while it's empty. Desorption follows from that by detailed balance. “At once” marks a constant over kT/h, about 10¹³ s⁻¹, where this theory fails and no spread is given. A reaction's rate is how fast an unreacted site is converted for good, if that were its only reaction. A product can fall back until its by-product leaves, or until a further step uses it up, which is assumed to take a second. Only the time that a site spends unreacted is counted, so a rate can exceed that step's. The rate includes the wait for a molecule, so it can't exceed the collisions, and methods that all reach that limit may still differ on the barrier. Tunnelling, other conformers and a weakly bound molecule's free gliding are left out, so the spread isn't the whole error. These are single steps on an ideal face, and not rates of growth.", "celsius": [150, 250, 350, 450], "gas_pressure_Pa": 10, "log10_collisions_with_a_site_per_second": [4.1, 4.0, 4.0, 4.0], "the_whole_molecule": {"vibrations": "calculated", "entropy_of_adsorption_J_per_mol_K_at_250_C_and_1_bar": -230, "desorption": {"log10_prefactor_per_second_at_250_C": 19.8, "arrhenius_activation_energy_eV_at_250_C": {"r²SCAN+rVV10": 0.76, "optB88-vdW": 0.76, "HSE06-D3(BJ)": 0.71, "ωB97M-V": 0.87}, "log10_rate_constant_per_second": {"r²SCAN+rVV10": [10.7, 12.5, "at once", "at once"], "rev-vdW-DF2": ["at once", "at once", "at once", "at once"], "optB88-vdW": [10.8, 12.5, "at once", "at once"], "HSE06-D3(BJ)": [11.4, 13.0, "at once", "at once"], "ωB97M-V": [9.4, 11.4, 12.8, "at once"]}}, "log10_share_of_sites_taken_if_it_did_not_react": {"r²SCAN+rVV10": [-6.6, -8.4, -9.6, -10.5], "rev-vdW-DF2": [-11.0, -12.0, -12.6, -13.1], "optB88-vdW": [-6.7, -8.5, -9.7, -10.5], "HSE06-D3(BJ)": [-7.3, -9.0, -10.1, -10.9], "ωB97M-V": [-5.3, -7.4, -8.8, -9.7], "spread": [5.7, 4.6, 3.8, 3.4]}}, "reactions": [{"equation": "N–H* + Hf(NO₃)₄ → N–Hf(NO₃)₃* + HNO₃", "vibrations": "calculated and estimated", "over_its_transition_state_from_the_bound_molecule": {"log10_prefactor_per_second_at_250_C": 13.6, "arrhenius_activation_energy_eV_at_250_C": {"r²SCAN+rVV10": 0.8, "rev-vdW-DF2": 0.78, "optB88-vdW": 0.82, "HSE06-D3(BJ)": 0.74, "ωB97M-V": 0.81}, "log10_rate_constant_per_second": {"r²SCAN+rVV10": [4.0, 5.8, 7.1, 8.0], "rev-vdW-DF2": [4.3, 6.0, 7.3, 8.1], "optB88-vdW": [3.8, 5.7, 7.0, 7.9], "HSE06-D3(BJ)": [4.8, 6.5, 7.6, 8.5], "ωB97M-V": [3.9, 5.8, 7.0, 7.9], "spread": [1.0, 0.8, 0.6, 0.6]}}, "log10_reverse_rate_constant_per_second": {"r²SCAN+rVV10": [6.0, 7.2, 8.0, 8.6], "rev-vdW-DF2": [5.5, 6.8, 7.7, 8.3], "optB88-vdW": [5.2, 6.5, 7.4, 8.1], "HSE06-D3(BJ)": [5.8, 7.1, 7.9, 8.5], "ωB97M-V": [6.0, 7.2, 8.0, 8.6], "spread": [0.8, 0.7, 0.6, 0.5]}, "desorption_of_its_by_product": "at once", "log10_chance_that_a_colliding_molecule_reacts_before_it_leaves": {"r²SCAN+rVV10": [-6.7, -6.7, -6.6, -6.5], "rev-vdW-DF2": [-10.9, -10.0, -9.4, -8.9], "optB88-vdW": [-7.0, -6.8, -6.7, -6.6], "HSE06-D3(BJ)": [-6.6, -6.5, -6.5, -6.4], "ωB97M-V": [-5.5, -5.7, -5.7, -5.8], "spread": [5.4, 4.3, 3.7, 3.1]}, "log10_rate_per_site_per_second": {"r²SCAN+rVV10": [-2.6, -2.6, -2.6, -2.5], "rev-vdW-DF2": [-6.8, -5.9, -5.4, -4.9], "optB88-vdW": [-2.9, -2.8, -2.7, -2.7], "HSE06-D3(BJ)": [-2.5, -2.5, -2.5, -2.4], "ωB97M-V": [-1.4, -1.6, -1.7, -1.8], "spread": [5.4, 4.3, 3.7, 3.1]}}]}, "notes_on_the_results": {"doubts": ["The slab is undoped, so the field of the crystal's spontaneous polarisation isn't screened by carriers. Its lowest empty level lies at its back, which narrows its gap and can take an adsorbate's electron.", "The bound molecule has a bond far longer than in the gas (Hf–O, by 96%), so it's only loosely called whole. Its binding, and the barriers that count from it, are those of a molecule that has already opened or partly come apart."]}, "run_times": ["placing of the adsorbate's starts, by geometry alone: 5 s on 4 vCPUs (Intel Xeon).", "relaxations with a learned potential, and not DFT, 2 runs (161 atoms): 2 to 55 s each on one shared H100.", "anneals by molecular dynamics, and relaxations with a learned potential, and not DFT, 3 runs (156 to 161 atoms): 39 to 56 s each on one shared H100.", "search for poses with the learned potential PET-MAD-S 1.6.0 and D3 (161 atoms): 1,858 s on 16 vCPUs (AMD EPYC).", "r²SCAN+rVV10 relaxation, with the learned potential PET-MAD choosing the steps, 14 runs (144 to 161 atoms): 42 to 365 s each on 16 vCPUs (AMD EPYC, Intel Xeon).", "r²SCAN+rVV10 single point, with a search for lower electronic states, 13 runs (144 to 161 atoms): 51 to 698 s each on 16 vCPUs (AMD EPYC, Intel Xeon).", "r²SCAN+rVV10 relaxation of a molecule in the DFT code, with the learned potential PET-MAD choosing the steps (17 atoms): 43 s on 16 vCPUs (AMD EPYC).", "r²SCAN+rVV10 single point of a molecule in the DFT code, with a search for lower electronic states (17 atoms): 58 s on 16 vCPUs (AMD EPYC).", "search for the step's paths with the learned potential PET-MAD and D3(BJ) (161 atoms): 5,893 s on 32 vCPUs (AMD EPYC).", "first guesses at the step's saddles with the learned potential PET-MAD and D3(BJ) (161 atoms): 560 s on 16 vCPUs (AMD EPYC).", "searches for saddles and their ends with a learned potential, and not DFT, 3 runs (161 atoms): 75 to 593 s each on one shared H100.", "turning groups about their bonds, with no energies: 5 s on 4 vCPUs (AMD EPYC).", "checks of the proposed structures with the learned potential PET-MAD and D3(BJ) (161 atoms): 571 s on 8 vCPUs (AMD EPYC).", "r²SCAN+rVV10 search for saddles and their ends in the DFT code, with the learned potential PET-MAD choosing the steps (161 atoms): 1,629 s on 32 vCPUs (Intel Xeon).", "r²SCAN+rVV10 search for saddles and their ends in the DFT code, with the learned potential PET-MAD choosing the steps, 3 runs (161 atoms): 1,590 to 4,572 s each on 16 vCPUs (AMD EPYC).", "r²SCAN+rVV10 relaxation of a molecule in the DFT code, with the learned potential PET-MAD choosing the steps, 2 runs (5 atoms): 27 s each on 8 vCPUs (AMD EPYC).", "r²SCAN+rVV10 single point of a molecule in the DFT code, with a search for lower electronic states, 2 runs (5 atoms): 22 to 55 s each on 8 vCPUs (AMD EPYC, Intel Xeon).", "rev-vdW-DF2 single point of a molecule in the DFT code, with a search for lower electronic states (17 atoms): 25 s on 16 vCPUs (AMD EPYC).", "optB88-vdW single point of a molecule in the DFT code, with a search for lower electronic states (17 atoms): 22 s on 16 vCPUs (AMD EPYC).", "HSE06-D3(BJ) single point of a molecule in the DFT code, with a search for lower electronic states (17 atoms): 12 s on one H100.", "ωB97M-V single point of a molecule in the DFT code, with a search for lower electronic states (17 atoms): 20 s on one H100.", "rev-vdW-DF2 single point of a molecule in the DFT code, with a search for lower electronic states, 2 runs (5 atoms): 15 to 46 s each on 8 vCPUs (AMD EPYC, Intel Xeon).", "optB88-vdW single point of a molecule in the DFT code, with a search for lower electronic states, 2 runs (5 atoms): 22 to 30 s each on 8 vCPUs (Intel Xeon).", "HSE06-D3(BJ) single point of a molecule in the DFT code, with a search for lower electronic states, 2 runs (5 atoms): 19 to 28 s each on 8 vCPUs (AMD EPYC, Intel Xeon).", "ωB97M-V single point of a molecule in the DFT code, with a search for lower electronic states, 2 runs (5 atoms): 54 to 243 s each on 8 vCPUs (AMD EPYC, Intel Xeon).", "rev-vdW-DF2 single point, with a search for lower electronic states, 4 runs (144 to 161 atoms): 34 to 109 s each on 16 vCPUs (AMD EPYC, Intel Xeon).", "optB88-vdW single point, with a search for lower electronic states, 4 runs (144 to 161 atoms): 37 to 114 s each on 16 vCPUs (AMD EPYC, Intel Xeon).", "HSE06-D3(BJ) single point, with a search for lower electronic states (144 atoms): 11 s on one H200.", "ωB97M-V single point, with a search for lower electronic states (144 atoms): 24 s on one H200.", "rev-vdW-DF2 single points on 4 structures in the DFT code, with a search for lower electronic states (161 atoms): 179 s on 16 vCPUs (AMD EPYC).", "optB88-vdW single points on 4 structures in the DFT code, with a search for lower electronic states (161 atoms): 182 s on 16 vCPUs (AMD EPYC).", "HSE06-D3(BJ) single points on 4 structures in the DFT code, with a search for lower electronic states (161 atoms): 1,334 s on 16 vCPUs (Intel Xeon).", "ωB97M-V single points on 4 structures in the DFT code, with a search for lower electronic states (161 atoms): 2,431 s on 16 vCPUs (AMD EPYC).", "search for the lowest product with the learned potential PET-MAD and D3(BJ) (161 atoms): 864 s on 16 vCPUs (Intel Xeon).", "r²SCAN+rVV10 search near a path's top in the DFT code, with the learned potential PET-MAD choosing the steps (161 atoms): 917 s on 16 vCPUs (AMD EPYC).", "HSE06-D3(BJ) single point, with a search for lower electronic states, 3 runs (156 to 161 atoms): 169 to 314 s each on 16 vCPUs (AMD EPYC).", "ωB97M-V single point, with a search for lower electronic states, 3 runs (156 to 161 atoms): 488 to 1,010 s each on 16 vCPUs (AMD EPYC, Intel Xeon).", "r²SCAN+rVV10 force constants by finite differences in the DFT code, 31 runs (17 to 161 atoms): 250 to 1,836 s each on 16 vCPUs (AMD EPYC, Intel Xeon).", "r²SCAN+rVV10 force constants by finite differences in the DFT code, 2 runs (5 atoms): 71 to 118 s each on 8 vCPUs (AMD EPYC)."]}